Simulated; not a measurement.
{"formula": "La4Ru2Zn", "space_group": "R-3m", "property": "relaxed structure and formation energy", "method": {"name": "r²SCAN", "program": "dft", "known_error": "On alloys and other crystals with few anions or none in our tests, it missed measured formation enthalpies by 0.05 eV per atom and volumes by 1.5% on average. Its competing phases and elements may have used any of our builds. Put on one zero, their energies agreed within 0.13 meV per atom in nine of ten, but about one magnetic run in fifty ended in another state."}, "notes": ["The hull is built from a list of measured and predicted phases of these elements, in the same method. Most of those were relaxed by a learned potential and then loosely by DFT, which in a few left the potential's cell as it was.", "In our tests the cohesive energies of 22 transition metals missed by 0.4 eV per atom on average, and a compound carries its elements' errors in proportion.", "The states at the Fermi level are averaged over about 0.1 eV.", "A label such as La1 counts that element's sites, in the structure's order.", "The formation energy is relative to double hcp La, hcp Ru and hcp Zn.", "Our list of phases has no other structure of this formula, so none was compared."], "values": {"formation_energy_eV_per_atom": -0.267, "energy_above_hull_meV_per_atom": 91, "cohesive_energy_eV_per_atom": 4.52, "band_gap_eV": 0.0, "states_at_fermi_level_per_eV_per_atom": 0.74, "unenhanced_sommerfeld_coefficient_mJ_per_K2_per_mol_of_atoms": 1.75, "density_g_per_cm3": 7.07, "volume_Å3_per_atom": 27.63, "magnetic_order": "none", "dimensions_of_bonding": 3, "is_polar": false, "nearest_neighbours_Å": {"Ru–Zn": 2.58, "La–Ru": 2.96}, "neighbours": {"La1": "4 Ru (3 at 2.99 and 1 at 3.45 Å) and 6 La (3 at 3.53 and 3 at 3.60 Å)", "La2": "3 Ru at 2.96 Å, 3 Zn at 3.15 Å and 3 La at 3.53 Å", "Ru": "1 Zn at 2.58 Å and 7 La (3 at 2.96, 3 at 2.99 and 1 at 3.45 Å)", "Zn": "2 Ru at 2.58 Å (180° apart) and 6 La at 3.15 Å"}, "lowest_mixture_of_other_formulas": [{"formula": "La5Ru3Zn2", "space_group": "I2_13", "share_of_atoms": 0.714, "formation_energy_eV_per_atom": -0.392, "structure_is_by_analogy": true}, {"formula": "La4Ru", "space_group": "I4_1/amd", "share_of_atoms": 0.179, "formation_energy_eV_per_atom": -0.244, "structure_is_from": "Alexandria"}, {"formula": "La2Ru", "space_group": "Pnma", "share_of_atoms": 0.107, "formation_energy_eV_per_atom": -0.319, "structure_is_from": "OQMD"}], "energy_above_that_mixture_meV_per_atom": 91}, "structure": {"cell": {"a": 4.786, "c": 29.26}, "sites": [["La", "6c", 0, 0, 0.2061], ["La", "6c", 0, 0, 0.3853], ["Ru", "6c", 0, 0, 0.0883], ["Zn", "3a", 0, 0, 0]], "relaxed_in": "r²SCAN", "before_relaxation": {"source": "a calculated one from the Alexandria database", "space_group": "R-3m", "cell": {"a": 4.806, "c": 29.23}, "sites": [["La", "6c", 0, 0, 0.2055], ["La", "6c", 0, 0, 0.385], ["Ru", "6c", 0, 0, 0.0899], ["Zn", "3a", 0, 0, 0]]}}, "notes_on_the_results": {"notes": ["DFT reaches this structure both by itself and after a learned potential has taken the relaxation's first steps. No distortion of lower symmetry was looked for, except any that an order of spins or orbitals brings, so the crystal may be unstable against one.", "No lower state came from starting with parallel or opposed spins."]}, "run_times": {"relaxation_and_ground_state": ["The learned potential PET-MAD, first guess at the structure, which DFT may not use (7 atoms): 14 s on 4 vCPUs (AMD EPYC).", "r²SCAN single point, 17 runs (7 atoms): from 10 s (512 k-points) to 43 s (242 k-points, spin-polarised, light settings) on 4 vCPUs, summing to 7.4 min.", "r²SCAN single point, 2 runs (14 atoms, 121 k-points, spin-polarised, light settings): 13 to 26 s each on 16 vCPUs (Intel Xeon).", "r²SCAN relaxation (7 atoms, 256 k-points, 6 steps): 12 s on 16 vCPUs (Intel Xeon).", "r²SCAN relaxation, 2 runs (7 atoms): 8 s (100 k-points, 3 steps) and 32 s (242 k-points, 4 steps) on 4 vCPUs (Intel Xeon).", "r²SCAN single point with band energies (7 atoms, 256 k-points, bands at 150 k-points): 6 s on 16 vCPUs (AMD EPYC).", "Together these used 48 vCPU-minutes."]}}